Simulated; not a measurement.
{"formula": "Ba3Ca2Si2N6", "space_group": "C2/c", "property": "point defect", "of": {"defect": "interstitial H"}, "method": {"name": "HSE06 supercell at one k-point, with the atoms held where r²SCAN left them after a search in PBEsol, and corrected for its size", "program": "VASP 6.6.1, with our DFT code for the band gap and the permittivities, and pydefect 0.10.1 for the correction", "known_error": "Hydrogen's levels were 0.09 eV from measured ones on average in eight semiconductors."}, "notes": ["Charges from +1 to −1 were calculated, in a supercell of 78 atoms whose images lie 10.1 Å apart. There, at one mean-value k-point, away from Γ, VASP relaxed eleven defect structures with PBEsol, and then, with r²SCAN, the best at each charge that the defect held. A relaxation stops, often at its first step in the second functional, once it is predicted to gain under 4 meV more in the first or 8 meV in the second, and that gain is counted. One that runs out of steps may have up to 50 meV left. The size correction (after Kumagai and Oba) uses a static permittivity of 16.4 to 19.9 by axis.", "Only its likeliest places were calculated, so a lower one may have been missed. Only the nearest neighbours are listed, so longer bonds may be left out.", "The remaining notes are on the crystal's structure and ground state.", "The gap in r²SCAN is typically 20 to 30% too narrow, by our tests."], "caution": "Some of these results are doubtful; see the notes after them.", "structure": {"cell": {"a": 10.06, "b": 6.833, "c": 13.288, "beta": 101.51}, "sites": [["Ba", "4e", 0, 0.0964, 0.25], ["Ba", "8f", 0.0599, 0.2373, 0.9923], ["Ca", "8f", 0.152, 0.4406, 0.7174], ["Si", "8f", 0.221, 0.3511, 0.4205], ["N", "8f", 0.0637, 0.4535, 0.3707], ["N", "8f", 0.1671, 0.1036, 0.6613], ["N", "8f", 0.2126, 0.0908, 0.4461]], "relaxed_in": "r²SCAN", "starting_structure": "a calculated one from the Materials Project"}, "values": {"host_band_gap_eV": 2.63, "stable_charges": null, "transition_levels": [{"charges": "+1/-1", "above_valence_band_eV": null, "below_conduction_band_eV": null}]}, "ground_state": {"method": "r²SCAN", "program": "our DFT code", "energy_above_hull_meV_per_atom": 0, "magnetic_order": "none"}, "notes_on_the_results": {"notes": ["VASP then ran HSE06 on two of the defect's structures and on the perfect cell, with the atoms held. Those are the states that were stable in r²SCAN or might become so, and the hybrid hasn't tested any other charge. The valence-band top is the perfect cell's highest level, moved by r²SCAN's step from its k-point to the true top, and the gap of 2.6 eV is HSE06's by our DFT code.", "As the Fermi level rises through the gap, the defect's charge seems to go from +1 to −1. (+1/−1) isn't settled: at a charge of 0, the search for a trapped electron found only one that has at most a quarter of its orbital on any one atom, and whose depth this method can't give. Whatever that state's energy, the charges +1 and −1 cross 1.53 eV above the valence-band top and 1.10 eV below the conduction-band bottom, so the donor level is at least that deep. The charge of −1 may not be stable at all, since the state at a charge of 0 may lie lower.", "Counting from the valence-band top, the study from r²SCAN's energies, in the same gap, has (+1/−1) unsettled at 1.48 eV.", "At a charge of +1, it has 1 N at 1.03 Å. At a charge of −1, it has 2 Ca at 2.20 to 2.24 Å and 3 Ba at 2.53 to 3.07 Å.", "HSE06 often makes so wide a gap too narrow, by a few tenths of an eV or, in the widest, by over 2 eV, so levels may lie further from one edge or both than is given, and one just inside the true gap may be missed."]}, "run_times": {"this_property": ["Our DFT code, r²SCAN single point (26 atoms, 24 k-points): 15 s on 4 vCPUs (AMD EPYC).", "Our DFT code, HSE06 single point with band energies (26 atoms, 30 k-points, bands at 2 k-points): 3.7 min on 16 vCPUs (AMD EPYC).", "Our DFT code, r²SCAN single point with band energies (26 atoms, 42 k-points, bands at 4 k-points): 9 s on 16 vCPUs (AMD EPYC).", "Our DFT code, r²SCAN DFPT Γ-point phonons, permittivity and Born charges with their ground state (26 atoms, 36 k-points, further k-points of its own for the field's response): 2.3 min on 16 vCPUs (AMD EPYC).", "pydefect, finite-size charge corrections, 19 runs: 2 to 4 s each on 4 vCPUs, summing to 47 s.", "Its runs, timed or not, include those on the perfect crystal, and the semilocal search for the defect's structures."]}}